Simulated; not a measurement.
{"formula": "Cr3FeAl2", "space_group": "P4mm", "property": "orbital make-up of the electronic states", "method": {"name": "r²SCAN, with Löwdin's projections of the states", "program": "our DFT code", "known_error": "In our tests on 61 crystals, our DFT code and VASP agreed within 0.05 eV on a centre and 1 point on a share nine times in ten, but another choice of orbitals often changes a share by 10 to 60% of itself, and typically moves a centre by 0.1 eV, or by 0.3 for an early metal's d and 0.7 for a metal's p."}, "notes": ["Our DFT code projects the states on free atoms' orbitals, made orthogonal by Löwdin's method, and our own script averages over energy, so counts and shares are approximate.", "A shell's centre is the mean energy of the middle 80% of its filled states, over all its element's atoms, and its marks are the means around their 10% and 90% points. Its count includes its share of the bonds, so a formally empty shell has one too.", "Energies are from the Fermi level, and states are counted down to −12 eV, or −17 for Cr 3d and Al 3p. A shell may have gaps between its marks, so its centre is a mean and needn't be a level. Weight in a distant band can pull a mark far out, and the centre too.", "Densities of states are of both spins, and are converged to about 5%, except beside narrow peaks and in dips. Those at the Fermi level are averaged over about 0.1 eV, so beside a steep edge they take in its tail.", "The rest of the states lies in shells that aren't named, such as most elements' outer s, or in no orbital, as between the atoms. Most metals' empty p shells aren't projected on, so their neighbours' counts and shares take in part of that weight.", "The remaining notes are on the crystal's structure and ground state.", "r²SCAN puts the magnetic metals Cr, Fe and Co too low in energy beside many of their compounds, so one that has been made can seem unstable, most of all where that element is among its competing phases.", "r²SCAN can give a metal moments that are too large, or that the real one lacks, and can choose the wrong order.", "r²SCAN's large moments on Cr made several metals' volumes over 5% too large in our tests."], "structure": {"cell": {"a": 2.996, "c": 8.773}, "sites": [["Cr", "1a", 0, 0, 0], ["Cr", "1a", 0, 0, 0.3492], ["Cr", "1b", 0.5, 0.5, 0.4943], ["Fe", "1b", 0.5, 0.5, 0.8504], ["Al", "1a", 0, 0, 0.6849], ["Al", "1b", 0.5, 0.5, 0.1675]], "relaxed_in": "r²SCAN", "starting_structure": "a guess, made by putting other elements into another crystal's structure, and relaxing or resizing it with learned potentials"}, "values": {"filled_shells": {"Cr 3d": {"electrons_per_atom": 5.2, "centre_eV": -2.42, "lower_mark_eV": -4.3, "upper_mark_eV": -0.9}, "Fe 3d": {"electrons_per_atom": 6.7, "centre_eV": -3.25, "lower_mark_eV": -4.9, "upper_mark_eV": -1.1}, "Al 3p": {"electrons_per_atom": 2.4, "centre_eV": -3.79, "lower_mark_eV": -7.2, "upper_mark_eV": -1.4}}, "states_at_the_fermi_level_per_eV_per_atom": 0.4, "mean_states_per_eV_per_atom_in_ranges_from_the_fermi_level": {"−1.5 to 0 eV": 0.57, "−0.3 to 0 eV": 0.37, "0 to 0.3 eV": 0.5, "0 to 1.5 eV": 1.01}, "shares_at_the_fermi_level_percent": {"Cr 3d": 53, "Fe 3d": 30, "Al 3p": 7, "the rest": 10}, "states_at_the_fermi_level_per_eV_per_atom_of_its_element": {"Cr 3d": 0.43, "Fe 3d": 0.73, "Al 3p": 0.089}}, "ground_state": {"method": "r²SCAN", "program": "our DFT code", "energy_above_hull_meV_per_atom": 130, "magnetic_order": "ferrimagnetic"}, "notes_on_the_results": {"notes": ["Within 1.5 eV of the Fermi level the density of states, per eV and atom and averaged over about 0.1 eV, is highest (1.35) at +0.85 eV. Within 1.5 eV of the Fermi level it is lowest (0.35) at −0.15 eV."]}, "run_times": {"this_property": ["Our DFT code, r²SCAN single point with density of states (6 atoms, 576 k-points, 3,872-point k-mesh for the density of states, spin-polarised): 33 s on 16 vCPUs (AMD EPYC)."]}}